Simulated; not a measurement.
{"material": "R-3m Sb(0001) on Fm-3m NbN(100)", "family": "joints between two conductors", "design": {"substrate": "NbN", "film": "Sb", "fit": 1}, "method": "One abrupt interface between two stoichiometric slabs in vacuum, at 0 K, with the film strained to the substrate. Indices are on the axes of each space group's standard setting. Each crystal was relaxed beforehand in r²SCAN+rVV10 in VASP. The learned potential PET-MAD ranked its faces and endings, and with D3 chose the arrangement, and but for magnetic metals and some other magnets set the film's thinning and inner displacements and each slab's far face, which DFT holds as they are. r²SCAN+rVV10 in our DFT code (PAW, 480 eV, dipole correction) relaxed up to 6 Å on each side of the interface, and the same atoms of each slab alone, for up to three pairs of endings. The values are those of the pair with the highest work of separation less the cost of its two cuts, which is the potential's less what the bare slabs gain in DFT.", "check_against_measurements": {"summary": "The works were compared with published values for 30 pairs. The 6 pairs of solid elements, whose values rest on estimated surface energies, were 0.27 J/m² off (root mean square), but the 24 of a metal on a carbide, nitride or boride, mostly measured as liquid drops and then raised by 28% (the median by which the solid metals' calculated surface energies exceed their liquids' measured surface tensions), were 1.3 J/m² too high on average, and their differences hardly beat predicting none (1.15 against 1.26 J/m²). The work functions of 41 faces, nearly all of elements, were 0.31 eV off, and 0.11 eV too low on average. Works between other compounds, and the distance, are unchecked. About a fifth of the library was added after this comparison: most of its magnets, ordered alloys and semimetals, every crystal of over 24 atoms, and those with Pr, Nd or a noble gas.", "properties": {"work of separation": {"bar": "missed, with an error in a change of 1.18 J/m², against a bar of 0.45 and 1.44 for predicting no change", "least_change_taken_as_resolved": "1.45 J/m²"}, "contact potential": {"bar": "missed, with an error in a change of 0.41 eV, against a bar of 0.30 and 0.82 for predicting no change", "least_change_taken_as_resolved": "0.45 eV"}}}, "warnings": ["Nothing tests how far the two crystals would react in time, or whether this interface could be grown. Other faces, endings or oxygen contents can give very different values."], "caution": "Some of these results are doubtful; see the notes after them.", "substrate": {"formula": "NbN", "space_group": "Fm-3m", "lattice_lengths_A": [4.404, 4.404, 4.404], "face": "(100)", "cells_in_the_ending": 1, "outer_planes_before_relaxing": "NbN, NbN at 2.2 Å", "on_the_relaxed_bare_face": "each element's outermost atom lies at a depth of 0.0 Å for N and 0.3 Å for Nb", "bare_work_function_eV": 3.12}, "film": {"formula": "Sb", "space_group": "R-3m", "lattice_lengths_A": [4.33, 4.33, 11.337], "face": "(0001)", "cells_in_the_ending": 1, "outer_planes_before_relaxing": "Sb, Sb at 1.5 Å", "note": "The lattice lengths are the unstrained crystal's, and the bare levels the strained film's.", "bare_work_function_eV": 4.3}, "fit": "3 cells of Sb(0001) on 5 of NbN(100), with [1-210] along [001], in 48.5 Å² and 84 atoms; the film is strained by +1.7% and −2.1% in the plane and +0.2% along its normal", "values": {"work_of_separation_J_per_m2": 0.78, "shortest_distance_across_A": 2.89, "contact_potential_eV": 1.17}, "standard_errors": {}, "definitions": {"work_of_separation_J_per_m2": "The energy to part the interface into two relaxed slabs, with the film still strained.", "shortest_distance_across_A": "The shortest distance between an atom of the substrate and one of the film.", "contact_potential_eV": "The film's work function less the substrate's, on the bare faces that join."}, "search": ["the learned potential PET-MAD, with D3's dispersion, relaxed 32 placings, and has a work of separation of 0.86 J/m² for this one", "NbN ends, before relaxing and in one cell of its face, in NbN, NbN at 2.2 Å", "Sb ends, before relaxing and in one cell of its face, in Sb, Sb at 1.5 Å"], "other_endings": [], "bonding": "shortest distance across 2.89 Å (Sb–N, the film's atom first); contacts within 1.17 times their covalent radii and 0.7 Å of both atoms' shortest: Sb–Nb 8.2 per nm² at 2.99–3.23 Å", "structure": {"cell_A": [[3.114, 3.114, 0.0], [-9.343, 6.229, 0.0], [0.0, 0.0, 40.32]], "symbols": "Nb N Nb N Nb N Nb N Nb N Nb N Nb N Nb N Nb N Nb N Nb N Nb N Nb N Nb N Nb N Nb N Nb N Nb N Nb N Nb N Nb N Nb N Nb N Nb N Nb N Nb N Nb N Nb N Nb N Nb N Sb Sb Sb Sb Sb Sb Sb Sb Sb Sb Sb Sb Sb Sb Sb Sb Sb Sb Sb Sb Sb Sb Sb Sb", "substrate_atoms": 60, "positions_from_the_learned_potential_A": [[-4.67, 7.79, 7.0], [-6.22, 6.23, 6.73], [-6.23, 6.23, 8.93], [-4.67, 7.79, 9.12], [-4.67, 7.79, 11.28], [-6.23, 6.23, 11.28], [-6.16, 6.01, 13.38], [-4.58, 7.53, 13.53], [-4.66, 7.68, 15.8], [-6.14, 6.04, 15.64], [-6.2, 6.15, 17.83], [-4.56, 7.61, 17.97], [-1.55, 4.67, 7.0], [-3.11, 3.12, 6.73], [-3.11, 3.12, 8.93], [-1.56, 4.67, 9.12], [-1.56, 4.67, 11.28], [-3.11, 3.11, 11.28], [-3.02, 2.88, 13.44], [-1.5, 4.45, 13.48], [-1.35, 4.72, 15.72], [-2.86, 3.15, 15.63], [-3.01, 3.01, 17.74], [-1.38, 4.54, 17.9], [-4.67, 4.67, 7.0], [-3.11, 6.23, 6.73], [-3.11, 6.23, 8.93], [-4.67, 4.67, 9.12], [-4.67, 4.67, 11.28], [-3.11, 6.23, 11.28], [-2.87, 6.17, 13.42], [-4.43, 4.61, 13.51], [-4.57, 4.48, 15.79], [-3.08, 6.12, 15.66], [-2.95, 6.03, 17.82], [-4.6, 4.54, 17.96], [-7.78, 7.79, 7.0], [-9.34, 6.23, 6.73], [0.0, 0.0, 8.93], [1.56, 1.56, 9.12], [1.56, 1.56, 11.28], [-9.34, 6.23, 11.28], [-9.02, 6.15, 13.38], [-7.54, 7.78, 13.52], [-7.55, 7.77, 15.79], [-9.15, 6.27, 15.6], [-9.17, 6.11, 17.74], [-7.65, 7.74, 17.97], [-1.55, 1.56, 7.0], [0.01, 3.12, 6.73], [0.0, 3.12, 8.93], [-1.56, 1.56, 9.12], [-1.56, 1.56, 11.28], [0.0, 3.11, 11.28], [0.24, 3.14, 13.42], [-1.24, 1.51, 13.45], [-1.51, 1.44, 15.66], [0.07, 2.97, 15.62], [0.28, 3.12, 17.77], [-1.31, 1.55, 17.81], [-6.32, 8.43, 33.59], [-7.03, 6.03, 32.09], [-4.64, 6.76, 29.75], [-5.35, 4.36, 28.26], [-7.07, 6.07, 25.99], [-4.66, 6.81, 24.5], [-6.42, 8.56, 22.21], [-6.97, 6.16, 20.76], [-5.28, 4.28, 33.59], [-2.88, 5.0, 32.09], [-3.6, 2.61, 29.75], [-1.2, 3.32, 28.26], [-2.92, 5.03, 25.99], [-3.67, 2.57, 24.49], [-5.3, 4.47, 22.33], [-2.94, 5.26, 20.78], [-1.12, 3.24, 33.59], [1.28, 3.96, 32.09], [0.55, 1.57, 29.75], [-6.39, 8.51, 28.26], [1.24, 4.0, 25.99], [0.55, 1.62, 24.47], [-1.35, 3.29, 22.23], [0.95, 3.88, 20.71]], "relaxed_positions_A": [[-4.67, 7.79, 7.0], [-6.22, 6.23, 6.73], [-6.23, 6.23, 8.93], [-4.67, 7.79, 9.12], [-4.67, 7.79, 11.28], [-6.23, 6.23, 11.28], [-6.13, 6.38, 13.43], [-4.5, 7.86, 13.56], [-4.78, 7.85, 15.82], [-6.17, 6.13, 15.65], [-6.28, 6.32, 17.84], [-4.61, 7.75, 18.0], [-1.55, 4.67, 7.0], [-3.11, 3.12, 6.73], [-3.11, 3.12, 8.93], [-1.56, 4.67, 9.12], [-1.56, 4.67, 11.28], [-3.11, 3.11, 11.28], [-2.93, 3.16, 13.4], [-1.54, 4.86, 13.55], [-1.64, 4.66, 15.81], [-3.2, 3.1, 15.61], [-3.05, 3.21, 17.79], [-1.5, 4.74, 18.05], [-4.67, 4.67, 7.0], [-3.11, 6.23, 6.73], [-3.11, 6.23, 8.93], [-4.67, 4.67, 9.12], [-4.67, 4.67, 11.28], [-3.11, 6.23, 11.28], [-3.15, 6.27, 13.41], [-4.63, 4.68, 13.51], [-4.59, 4.67, 15.86], [-3.14, 6.31, 15.7], [-3.05, 6.15, 17.9], [-4.71, 4.71, 18.05], [-7.78, 7.79, 7.0], [-9.34, 6.23, 6.73], [0.0, 0.0, 8.93], [1.56, 1.56, 9.12], [1.56, 1.56, 11.28], [-9.34, 6.23, 11.28], [-9.29, 6.03, 13.43], [-7.91, 7.8, 13.46], [-7.62, 7.8, 15.67], [-9.36, 6.42, 15.6], [-9.25, 6.19, 17.69], [-7.82, 7.91, 17.84], [-1.55, 1.56, 7.0], [0.01, 3.12, 6.73], [0.0, 3.12, 8.93], [-1.56, 1.56, 9.12], [-1.56, 1.56, 11.28], [0.0, 3.11, 11.28], [-0.21, 3.16, 13.45], [-1.55, 1.4, 13.41], [-1.55, 1.77, 15.56], [0.11, 3.19, 15.64], [-0.06, 3.23, 17.78], [-1.45, 1.62, 17.72], [-6.4, 9.21, 33.63], [-7.12, 6.81, 32.12], [-4.73, 7.54, 29.79], [-5.44, 5.14, 28.3], [-7.16, 6.85, 26.03], [-4.75, 7.55, 24.54], [-6.6, 9.41, 21.89], [-7.06, 6.81, 20.69], [-5.37, 5.06, 33.63], [-2.97, 5.78, 32.12], [-3.69, 3.38, 29.79], [-1.29, 4.1, 28.3], [-3.01, 5.81, 26.03], [-3.78, 3.25, 24.41], [-5.44, 5.18, 22.39], [-3.02, 5.88, 20.92], [-1.21, 4.02, 33.63], [1.19, 4.74, 32.12], [0.46, 2.35, 29.79], [-6.48, 9.29, 28.3], [1.15, 4.77, 26.03], [0.46, 2.37, 24.52], [-1.37, 4.07, 22.38], [0.63, 4.53, 20.42]], "largest_force_eV_per_A": 0.046}, "notes_on_the_results": {"warnings": ["Sb has few states at its Fermi level, which its faces, strain or doping can therefore move, and it's calculated without spin–orbit coupling."]}, "run_times": ["structure search with the learned potential PET-MAD and D3 (84 atoms): 135 s on 16 vCPUs (Intel Xeon).", "r²SCAN+rVV10 relaxation of a slab in our DFT code, 5 runs (24 to 84 atoms): 19 to 504 s each on 16 vCPUs (AMD EPYC, Intel Xeon).", "r²SCAN+rVV10 single point of a slab in our DFT code (84 atoms): 247 s on 60 vCPUs (AMD EPYC).", "r²SCAN+rVV10 single point of a slab in our DFT code, 2 runs (24 to 60 atoms): 60 to 105 s each on 16 vCPUs (AMD EPYC)."]}